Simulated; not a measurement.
{"formula": "Ce6BiS12", "space_group": "R-3", "property": "relaxed structure and formation energy", "method": {"name": "r²SCAN+rVV10", "program": "our DFT code", "known_error": "On compounds with a large volume per atom in our tests, it missed measured formation enthalpies by 0.06 eV per atom and volumes by 1.7% on average. Its competing phases and elements may have used any of our builds. Put on one zero, their energies agreed within 0.13 meV per atom in nine of ten, but about one magnetic run in fifty ended in another state."}, "notes": ["A learned potential took the relaxation's first steps, and DFT finished it. No distortion of lower symmetry was looked for, except any that an order of spins or orbitals brings, so the crystal may be unstable against one.", "The values with spin–orbit coupling rest on a further run, with no atom moved and the spins started along c. All the others leave it out. In our tests on six compounds, our DFT code and VASP differed by 0.01 eV per atom on average in the coupling's effect on the formation energy.", "The hull is built from a list of measured and predicted phases of these elements, in the same method. Most of those were relaxed by a learned potential and then loosely by DFT, which in a few left the potential's cell as it was.", "Without spin–orbit coupling, which lowers free atoms of Tl, Pb, Bi and Po, the cohesive energy is too high.", "The states at the Fermi level are averaged over about 0.1 eV.", "A label such as S1 counts that element's sites, in the structure's order.", "The formation energy is relative to fcc Ce, rhombohedral Bi and orthorhombic S₈.", "Our list of phases has no other structure of this formula, so none was compared.", "r²SCAN leaves the 4f electron of trivalent Ce at the Fermi level, which can make an insulator a metal. A partly filled 4f shell has several states in r²SCAN, and a calculation can end in one that is up to 0.1 eV per atom above the lowest.", "r²SCAN+rVV10 can give a metal moments that are too large, or that the real one lacks, and can choose the wrong order.", "The moment on Ce is the spin alone, without the orbital moment, which opposes the spin and is usually larger."], "caution": "Some of these results are doubtful; see the notes after them.", "structure": {"cell": {"a": 12.3, "c": 11.285}, "sites": [["Ce", "18f", 0.0491, 0.2653, 0.6471], ["Bi", "3a", 0, 0, 0], ["S", "18f", 0.035, 0.2185, 0.3954], ["S", "18f", 0.0484, 0.2156, 0.8885]], "relaxed_in": "r²SCAN+rVV10", "before_relaxation": {"source": "a calculated one from the Alexandria database", "space_group": "R-3", "cell": {"a": 12.343, "c": 11.332}, "sites": [["Ce", "18f", 0.0491, 0.2647, 0.648], ["Bi", "3a", 0, 0, 0], ["S", "18f", 0.0358, 0.2197, 0.397], ["S", "18f", 0.049, 0.2182, 0.8899]]}}, "values": {"formation_energy_eV_per_atom": -1.952, "energy_above_hull_meV_per_atom": 64, "cohesive_energy_eV_per_atom": 5.4, "band_gap_eV": 0.0, "states_at_fermi_level_per_eV_per_atom": 1.46, "unenhanced_sommerfeld_coefficient_mJ_per_K2_per_mol_of_atoms": 3.43, "density_g_per_cm3": 4.83, "volume_Å3_per_atom": 25.94, "magnetic_order": "ferromagnetic", "kind_of_order_is_decided_in_this_method": false, "net_moment_μB_per_formula_unit": 3.0, "formation_energy_with_spin_orbit_eV_per_atom": -1.936, "band_gap_with_spin_orbit_eV": 0.0, "states_at_fermi_level_with_spin_orbit_per_eV_per_atom": 1.47, "dimensions_of_bonding": 3, "is_polar": false, "nearest_neighbours_Å": {"Bi–S": 2.72, "Ce–S": 2.77}, "neighbours": {"Ce": "7 S at 2.77 to 3.03 Å", "Bi": "6 S at 2.72 Å [BiS₆ octahedron, angles 80 to 100°]", "S1": "4 Ce (1 at 2.77, 1 at 2.83 and 2 at 2.89 Å)", "S2": "1 Bi at 2.72 Å and 3 Ce (1 at 2.77, 1 at 2.79 and 1 at 3.03 Å)"}, "lowest_mixture_of_other_formulas": [{"formula": "Ce3S5", "space_group": "Pnma", "share_of_atoms": 0.632, "formation_energy_eV_per_atom": -2.321, "structure_is_by_analogy": true}, {"formula": "CeS2", "space_group": "P2_1/c", "share_of_atoms": 0.237, "formation_energy_eV_per_atom": -2.07, "structure_is_from": "the Materials Project"}, {"formula": "Bi2S3", "space_group": "Pnma", "share_of_atoms": 0.132, "formation_energy_eV_per_atom": -0.454, "structure_is_from": "the Materials Project"}], "energy_above_that_mixture_meV_per_atom": 64}, "notes_on_the_results": {"notes": ["Through its 7 S, Ce shares edges with 8 Ce and 1 Bi, and corners with 2 Ce and 1 Bi. Through its 6 S, Bi shares edges with 6 Ce, and corners with 6 Ce.", "The relaxed crystal is itself among the listed phases, one from Alexandria.", "The magnetic order is undecided, since the lowest states are too close to rank with confidence.", "Any gap is under 0.05 eV, as the valence and conduction bands touch or nearly do."]}, "run_times": {"relaxation_and_ground_state": ["The learned potential PET-MAD, first guess at the structure, which DFT may not use (19 atoms): 12 s on 4 vCPUs (Intel Xeon).", "Our DFT code, r²SCAN+rVV10 single point, 24 runs: from 12 s (38 atoms, 50 k-points, spin-polarised, light settings) to 11 min (19 atoms, 6×6×6 k-mesh, spin-polarised) on 16 vCPUs, summing to 44 min.", "Our DFT code, r²SCAN+rVV10 relaxation (19 atoms, 100 k-points, spin-polarised, 4 steps): 32 s on 16 vCPUs (AMD EPYC).", "Our DFT code, r²SCAN+rVV10 single point with band energies, 2 runs (19 atoms, 6×6×6 k-mesh, spin-polarised): 40 s (bands at 48 k-points) and 1.7 min (bands at 90 k-points) on 16 vCPUs.", "Our DFT code, r²SCAN+rVV10 single point with density of states (19 atoms, 54 k-points, 432-point k-mesh for the density of states, spin-polarised): 69 s on 16 vCPUs (Intel Xeon).", "Our DFT code, r²SCAN+rVV10+SOC single point with density of states (19 atoms, 54 k-points, 432-point k-mesh for the density of states): 2.4 min on 16 vCPUs (Intel Xeon).", "Together these used 14 vCPU-hours."]}}